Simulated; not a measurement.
{"material": "amorphous Bi₃₄Ti₇Te₅₉ oxide", "nominal_atomic_percent": {"Bi": 12.01, "O": 64.66, "Te": 20.85, "Ti": 2.47}, "how_its_cells_were_made": "The learned potential PET-MAD-S 1.6 cooled 6 melts of about 100 atoms (starting temperature 3500 to 4100 K) at 77 to 90 K/ps, with its pressure corrected to DFT's, to 45% of their starting temperature, and then to 300 K in a few ps. VASP, in r²SCAN+rVV10 without spin, then relaxed each glass's atoms and volume at 0 K. Springs kept the hot anions from pairing. So fast a quench leaves more disorder than a real glass has, and the composition may really crystallise or unmix.", "cells": 6, "density": {"method": "The volume that VASP's r²SCAN+rVV10 gave after the learned potential's quench.", "known_error": "It was 4% from the measured density (root mean square) in 45 oxide glasses and dense films.", "g_per_cm3": 6.49}, "thermal_conductivity": {"method": "Calculated by the harmonic theory of Allen and Feldman, in r²SCAN+rVV10 without spin, by our plane-wave PAW DFT code. That relaxed each cell's atoms again at its volume, to 0.003 eV/Å, and found its force constants by perturbation theory, at 500 eV and Γ. They were interpolated to 4×4×4 wavevectors, with the long-ranged forces of the Born charges. A mode's diffusivity sums its couplings to the others by the heat flux, and we gave that sum's delta function a Gaussian's standard deviation of 0.82 to 0.88 meV, which is four spacings of the lower half of the modes. The modes have Bose–Einstein statistics, and the structure is frozen at every temperature. Anharmonicity, the long free paths of sound waves, any electrons' heat and a film's interfaces are left out.", "known_error": "It usually reads low, and it failed its check on films. For about 55 bulk oxide glasses at room temperature, it gave a median 0.8 of the measured value, and 0.65 to 1.1 for eight in ten. About a quarter of those were measured as diffusivities, which we multiplied by our own heat capacities. For 19 oxide and nitride films the median was 0.8 too, but that range was 0.5 to 1.6, and it predicted the changes between one laboratory's films no better than assuming none. In–Zn and In–Ga–Zn oxides read 0.45 to 0.75, and no oxide of Hf or Zr could be checked. Other temperatures are nearly unchecked, and the cold values can be much lower still, as Si₃N₄'s was at 100 K.", "numerical_tests": "In tests on three to fourteen oxide cells each, other k-points, a higher cutoff or HSE06 moved the value at 300 K by under 2%. Twice the atoms moved Al₂O₃'s by 2%, and SiO₂'s by −1 ± 8%. VASP's force constants, with our own sum, agreed within 3% in two cells.", "cautions": ["Some of these results are doubtful; see the notes after them."], "at_300_k_w_per_m_k": 0.489, "its_standard_error_over_the_cells": 0.006, "by_cell_at_300_k_w_per_m_k": {"1": 0.497, "2": 0.495, "3": 0.482, "4": 0.51, "5": 0.47, "6": 0.478}, "thermal_diffusivity_at_300_k_mm2_per_s": 0.239, "by_temperature_w_per_m_k": {"100 K": 0.286, "150 K": 0.365, "200 K": 0.421, "250 K": 0.46, "300 K": 0.489, "400 K": 0.525, "500 K": 0.545, "600 K": 0.557}, "notes_on_the_results": {"cautions": ["In cells 2, 3 and 4, some interpolated modes away from Γ are imaginary, and are left out."]}}, "minimum_thermal_conductivity": {"method": "Cahill and Pohl's formula, for comparison, with the speeds of sound from Voigt's averages of VASP's r²SCAN+rVV10 elastic constants. For those a learned potential proposed how the ions follow a strain.", "known_error": "For about 75 oxides and nitrides, the value at 300 K was a median 1.0 times the measured one, and 0.7 to 1.6 for eight in ten. Such cells' Young's moduli average about a fifth under the measured ones, so the speeds are probably a tenth low.", "longitudinal_and_transverse_speeds_km_per_s": [2.95, 1.61], "at_300_k_w_per_m_k": 0.52, "at_high_temperature_w_per_m_k": 0.54}, "thermodynamics": {"method": "Our harmonic sums over the same r²SCAN+rVV10 modes of our DFT code, at constant volume.", "known_error": "They weren't checked against measurements. They leave out anharmonicity, expansion, the glass transition and the configurational entropy.", "heat_capacity_j_per_g_k": {"100 K": 0.165, "150 K": 0.222, "200 K": 0.263, "250 K": 0.293, "300 K": 0.316, "400 K": 0.344, "500 K": 0.36, "600 K": 0.369}, "vibrational_entropy_at_300_k_j_per_k_and_mole_of_atoms": 26.0, "zero_point_energy_mev_per_atom": 58.1}, "vibrations": {"method": "Our sums over the same harmonic r²SCAN+rVV10 modes and Allen–Feldman diffusivities of our DFT code, with the cells pooled. A participation ratio is 1 where all atoms share a mode's energy equally.", "known_error": "They weren't checked against measurements. In four cells of various glasses, VASP's wavenumbers agreed within about 5 cm⁻¹ (root mean square). So small a cell describes the lowest band poorly, and overstates a localised mode's participation ratio.", "columns": ["per cent of the modes", "their mean diffusivity in mm²/s", "per cent of the conductivity at 300 K", "their mean participation ratio at Γ", "per cent of the infrared intensity at Γ, by the Born charges of every cell"], "by_wavenumber_per_cm": {"0 to 50": [6.4, 0.433, 14.5, 0.25, 0.6], "50 to 100": [13.1, 0.269, 18.3, 0.27, 2.5], "100 to 150": [11.7, 0.227, 13.5, 0.35, 4.7], "150 to 200": [9.7, 0.216, 10.3, 0.38, 5.0], "200 to 250": [7.9, 0.221, 8.3, 0.34, 7.6], "250 to 300": [7.0, 0.222, 7.1, 0.3, 8.4], "300 to 350": [7.2, 0.222, 6.8, 0.3, 9.1], "350 to 400": [6.4, 0.225, 5.8, 0.25, 7.6], "400 to 450": [4.9, 0.183, 3.4, 0.19, 5.7], "450 to 500": [3.5, 0.141, 1.7, 0.12, 5.5], "500 to 550": [2.4, 0.163, 1.2, 0.09, 4.9], "550 to 600": [3.3, 0.174, 1.6, 0.13, 9.1], "600 to 650": [4.5, 0.207, 2.4, 0.17, 12.3], "650 to 700": [4.0, 0.258, 2.4, 0.19, 8.7], "700 to 750": [4.3, 0.191, 1.7, 0.17, 4.4], "750 to 800": [3.0, 0.149, 0.8, 0.11, 2.8], "800 to 850": [0.7, 0.048, 0.1, 0.05, 0.7], "850 to 900": [0.2, 0.053, 0.0, 0.04, 0.3]}}, "dielectric_response": {"method": "Perturbation theory in r²SCAN+rVV10 by our DFT code, on a shifted 2×2×2 mesh, with the ions' part from the harmonic modes at Γ. One soft mode can dominate that part in a cell, so these are medians over every cell.", "known_error": "These weren't themselves checked against measurements. In 356 oxide cells both constants were a median 2% above those of a method in VASP, whose static constant erred by about 25% against measured oxides. That one was 1.6 to 1.8 times too high for five of nine films with much La or Zr, and only 0.4 to 0.6 of the four highest measured constants, those of Nb₂O₅, SrTa₂O₆, LaLuO₃ and a bismuth borate.", "electronic_dielectric_constant": 4.79, "static_dielectric_constant": 26.5, "mean_born_charges_e": {"Bi": 4.45, "O": -2.32, "Te": 4.07, "Ti": 4.79}}, "run_times": ["r²SCAN+rVV10 relaxation, perturbation theory with a field and Allen–Feldman sums in our DFT code, 6 runs (99 to 102 atoms): 783 to 905 s each on 16 vCPUs (AMD EPYC)."]}